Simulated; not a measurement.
{"formula": "Pt2NiGe", "space_group": "P4/mmm", "property": "magnetic ground state among collinear orders", "method": {"name": "r²SCAN", "program": "dft", "known_error": "On metals of V to Ni other than oxides and halides in our tests, it told rightly whether a magnet has a net moment or is an antiferromagnet in 82 of 96, made strong magnets' net moments 14% too large on average, and gave moments to 13 of 22 that have no magnetic order. Its competing phases and elements may have used any of our builds. Put on one zero, their energies agreed within 0.13 meV per atom in nine of ten, but about one magnetic run in fifty ended in another state."}, "notes": ["The moments are spins alone, and a site's is that within a sphere whose radius is about 0.4 of its atom's shortest bond.", "The values with spin–orbit coupling rest on a further run, with no atom moved and the spins started along c. All the others leave it out.", "Plain r²SCAN's moments in the antiferromagnetic metals that we tested were about right where the measured ones are large, but 1 to 2 μB too high where those are about 2 μB or less. Plain r²SCAN also gives moments, small or large, to many metals that have no magnetic order."], "caution": "Some of these results are doubtful; see the notes after them.", "structure": {"cell": {"a": 3.872, "c": 3.699}, "sites": [["Pt", "2e", 0, 0.5, 0.5], ["Ni", "1a", 0, 0, 0], ["Ge", "1c", 0.5, 0.5, 0]], "relaxed_in": "r²SCAN", "starting_structure": "a calculated one from the Alexandria database"}, "values": {"magnetic_order": "antiferromagnetic", "kind_of_order_is_decided_in_this_method": true, "net_moment_μB_per_formula_unit": 0.0, "site_moments_μB": {"Ni": [0.58, -0.58]}, "with_spin_orbit": {"sizes_of_spin_moments_μB": {"Ni": 0.56}}, "without_it_on_the_same_k_points": {"sizes_of_spin_moments_μB": {"Ni": 0.59}}, "list_of_orders": [{"order": "the ground state's order (spins opposed in all of the Ni–Ni pairs at 3.70 Å and all at 3.87 Å)", "energy_meV_per_magnetic_atom": -24}, {"order": "spins opposed in none of the Ni–Ni pairs at 3.70 Å and half at 3.87 Å (0.3 μB on Ni)", "energy_meV_per_magnetic_atom": -3.2}, {"order": "parallel spins (0.1 μB on Ni)", "energy_meV_per_magnetic_atom": 0}, {"order": "no moments", "energy_meV_per_magnetic_atom": 0.0}]}, "ground_state": {"method": "r²SCAN", "program": "dft", "energy_above_hull_meV_per_atom": 61}, "notes_on_the_results": {"notes": ["By their coarse meshes of k-points, the list's energies can be several meV off.", "Another structure of this formula, one from the Materials Project in space group Fmmm, lies 45 meV per atom below the crystal.", "Spins are opposed in all of the Ni–Ni pairs at 3.70 Å and in all at 3.87 Å. The spins form alternating (111) layers, 2.2 Å apart. Only some starts reach its moments, and DFT often gives such a metal moments that the real one lacks, so this one's may not be real.", "This is the lowest state found from seven collinear starts. The list's distances and energies, per Ni, are from rougher runs with fewer k-points, on the structure relaxed from parallel spins. With the full k-points, and relaxed only where that promised a gain, this state lies 24 meV per Ni below parallel spins. Relaxing this order promised next to no gain, so its structure is the one to which the parallel start relaxed."]}}